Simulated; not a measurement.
{"formula": "CeRuIn2", "space_group": "Cmcm", "property": "optical response and colour of a metal", "method": {"name": "r²SCAN", "program": "dft", "known_error": "In our tests on 21 metals, its reflectance near 633 nm missed the measured one by 4 percentage points in the median, but by 19 to 28 in copper, TiN and AuAl₂, and in an earlier test by 38 in VN."}, "notes": ["The spectrum is that of independent particles, without local fields or spin–orbit coupling. The free electrons' damping isn't calculated, but taken as 0.1 eV. The transitions between bands are smeared by 0.1 eV, and their lifetimes, which would smooth peaks and dips, are left out.", "A reflectance is a flat surface's at normal incidence, and the colour is that of its mirror reflection in daylight. They and ε are means over polarisations. The film is free-standing and has that mean ε, and the sunlight is AM1.5G. The sphere is far smaller than the wavelength, and a value for a range is a mean over photon energy.", "Correlation, which makes the electrons of a narrow f band heavier, is left out, so the real plasma energies are probably lower. r²SCAN misplaces the f levels of Ce, so the transitions from or to them are unreliable.", "The lowest plasmon is taken as the first energy at which ε₁ rises through zero with an ε₂ under 2, or under 5 if that zero is sharp. The strongest peak of energy loss can lie far higher. Over 8 eV ε₁ often grazes zero, so the plasmon can be many eV wide, and another zero could have counted. Its energy hasn't been tested against measurement.", "The remaining notes are on the crystal's structure and ground state.", "r²SCAN leaves the 4f electron of trivalent Ce at the Fermi level, which can make an insulator a metal. A partly filled 4f shell has several states in r²SCAN, and a calculation can end in one that is up to 0.1 eV per atom above the lowest."], "values": {"unscreened_plasma_energy_of_free_electrons_eV": 2.29, "least_unscreened_plasma_energy_over_polarisations_eV": 1.72, "polarisation_of_plasmon_and_onset": "along a", "lowest_plasmon_eV": 12.28, "interband_onset_eV": null, "reflectance_percent": {"450 nm": 46, "550 nm": 50, "633 nm": 52, "650 nm": 53}, "permittivity_at_633_nm": {"ε1": 3.1, "ε2": 23}, "interband_ε2": {"0.5 eV": 37, "0.75 eV": 26, "1 eV": 29, "1.25 eV": 25, "1.5 eV": 25, "2 eV": 22, "3 eV": 14, "5 eV": 10}, "colour_CIELAB": {"L*": 76, "a*": 1, "b*": 4, "C*": 4}, "sunlight_absorbed_by_an_opaque_piece_percent": 48, "daylight_through_a_10_nm_film_percent": 23, "width_of_hyperbolic_range_eV": 0.0, "absorption_of_a_small_sphere_in_water_um2_per_um3": {"400 to 700 nm": 14, "700 to 1350 nm": 4.9}, "mean_interband_ε2_from_800_to_2500_nm": 27}, "structure": {"cell": {"a": 4.779, "b": 9.811, "c": 7.664}, "sites": [["Ce", "4c", 0, 0.0564, 0.25], ["Ru", "4c", 0, 0.8326, 0.25], ["In", "8f", 0, 0.3508, 0.0447]], "relaxed_in": "r²SCAN", "starting_structure": "a calculated one from the Alexandria database"}, "ground_state": {"method": "r²SCAN", "program": "dft", "energy_above_hull_meV_per_atom": 0, "magnetic_order": "none"}, "notes_on_the_results": {"notes": ["The free electrons' plasma energy is 2.29 eV (2.6 along a, 1.7 along b and 2.5 along c). The plasmon is given for light polarised along a, where the crystal conducts best. That polarisation's ε₁ first rises through zero at 0.37 eV, but with an ε₂ of 72 that is too damped to count as a plasmon. The lowest zero that is sharp, or has little loss, is the plasmon at 12.28 eV.", "For light polarised along a, the ε₂ of the transitions between bands is already over 1 at 0.3 eV, the lowest energy that is looked at, so no onset is given. A clear window, in which it stays under 1 just above the plasmon, is looked for only where the plasmon lies under 5 eV.", "At 633 nm, by axis, ε is −0.71 + 20i along a, 5.5 + 35i along b and 4.6 + 13i along c. Depending on the polarisation, it reflects 55% along a, 60% along b and 42% along c, a contrast of 18 points.", "The absorption of a small sphere of it in water has no strong, clear peak between 0.5 and 5 eV, but rises to 49 μm² per μm³ by 5 eV. The sphere's plasmon needs ε₁ near −3.5 and a small ε₂.", "From 3.46 eV to 4.89 eV, ε₁ is negative for one polarisation and positive for another, and that is the widest of several such stretches. But to count as hyperbolic it has to be larger in size than ε₂ in both, and no such range is 0.05 eV wide. Within that stretch it comes nearest at 3.60 eV, where ε is 2.8 + 9.6i along a, −2.0 + 18i along b and 4.3 + 12i along c."]}, "run_times": {"this_property": ["r²SCAN single point with independent-particle optics (8 atoms, 400 k-points, 200-point k-mesh for the optics, 141 bands, k·p interpolation between the k-points): 4.6 min on 4 vCPUs (Intel Xeon)."]}}